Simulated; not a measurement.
{"formula": "ScFeNi2C", "space_group": "P4/mmm", "property": "magnetocrystalline anisotropy and orbital moments", "method": {"name": "r²SCAN with spin–orbit coupling, in the projected form, by second variation, summed by tetrahedra", "program": "dft", "known_error": "On 20 ferromagnetic metals in our tests, given their measured structures and orders, it had the measured easy direction for 16 and the anisotropy constant within a factor of two for 10, but another order can reverse its sign. r²SCAN has no unique form for spins that can tilt. On 60 random magnets with small cells, in the DFT code but with smearing, older PAW data and coarser k-meshes, the spin–orbit part in its multicollinear form, which we trust less, differed from the projected form's by a median of 21%, and had the other sign for 6. In the projected form, second variation came within 10% of self-consistent runs for 56 of the 58 of those that had both."}, "notes": ["The anisotropy is for 0 K, and includes the dipolar energy. We haven't tested the orbital moments against measurements.", "The remaining notes are on the crystal's structure and ground state.", "r²SCAN puts the magnetic metals Cr, Fe and Co too low in energy beside many of their compounds, so one that has been made can seem unstable, most of all where that element is among its competing phases.", "r²SCAN can give a metal moments that are too large, or that the real one lacks, and can choose the wrong order."], "caution": "The crystal's structure or ground state is in some doubt; see the notes after the results.", "values": {"anisotropy_constant_MJ_per_m3": 0.22, "anisotropy_energy_meV_per_magnetic_atom": 0.077, "easy_axis": "c", "direction_is_clear_of_the_k_point_error": true, "orbital_moments_μB": {"spins along c": {"Sc": -0.003, "Fe": 0.049}, "spins along a": {"Sc": -0.001, "Fe": 0.019}}}, "structure": {"cell": {"a": 3.86, "c": 3.847}, "sites": [["Sc", "1a", 0, 0, 0], ["Fe", "1c", 0.5, 0.5, 0], ["Ni", "2e", 0, 0.5, 0.5], ["C", "1d", 0.5, 0.5, 0.5]], "relaxed_in": "r²SCAN", "starting_structure": "a calculated one from the Alexandria database"}, "ground_state": {"method": "r²SCAN", "program": "dft", "energy_above_hull_meV_per_atom": 138, "magnetic_order": "antiferromagnetic"}, "notes_on_the_results": {"notes": ["In the calculated order, spins are opposed in 1/3 of the Fe–Fe pairs at 3.86 Å and in 2/3 at 5.45 Å. The real crystal's pattern can be another.", "Spin–orbit coupling is added to the collinear state by second variation. In r²SCAN the spin moments within atomic spheres are Sc ±0.17, Fe ±1.89 μB.", "The easy axis is c. Spins at right angles to it, along a, cost 0.077 meV per magnetic atom more, so K = 0.216 MJ/m³, to within about 0.007 from the k-points and how they are summed.", "In meV per magnetic atom, the energy along a less that along c is made of +0.091 from spin–orbit coupling in second variation with smearing, +0.000 from removing the smearing and −0.013 from the dipolar fields between the atoms (without a sample's shape). Half the change in each element's spin–orbit energy is Sc −0.003, Fe +0.073, Ni +0.021, C −0.001. That splits what two elements cause together equally between them, and would add up to the first part if second order were exact.", "Orbital moments are means over a site's atoms, projected on orthogonalised (Löwdin) atomic orbitals, in second variation, and positive where parallel to the atom's spin.", "The dipolar part is summed over the spin density of the run without spin–orbit coupling. It leaves out each atom's field on itself, taking an atom to be all the points that lie nearest to it. With touching spheres as the atoms, it would be −0.017 meV per magnetic atom, in place of −0.013.", "In its projected form, r²SCAN sees the spin density only along the direction that is being tested, so a tilt of the spins away from that direction has no exchange field.", "The finest k-mesh has 3,456 points. The directions' energies are summed on it by tetrahedra, which have no smearing but converge more slowly with the k-mesh. The density, the spin and orbital moments and the elements' shares have a Gaussian smearing of 0.1 eV. The PAW data and the cutoff, of 561 eV, are the defaults of the DFT code.", "The remaining notes are on the crystal's structure and ground state.", "Against the structure on which the magnetic orders were first compared, the lowest one's relaxation strains the crystal by up to 1.5%."]}, "run_times": {"this_property": ["r²SCAN single point (10 atoms, 432 k-points, spin-polarised): 16 s on 4 vCPUs (Intel Xeon).", "NumPy and SciPy, dipolar sum over the spin density: 5 s on 4 vCPUs (Intel Xeon).", "r²SCAN single point with force-theorem magnetic anisotropy, continued from the converged state (10 atoms, 432 k-points, 3,456-point k-mesh for the non-self-consistent bands, spin-polarised): 3.2 min on 4 vCPUs (Intel Xeon).", "Together these used 14 vCPU-minutes."]}}